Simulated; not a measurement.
{"formula": "Ca3Mn2Ir2O12", "space_group": "P1", "property": "plasma frequency and Fermi velocity", "method": {"name": "r²SCAN+U (U = 1.7 eV on Mn)", "program": "The DFT code and BoltzTraP2 26.3.1", "known_error": "In our tests on 28 metals, its plasma frequencies missed the measured ones by 13% in the median and were mostly too high, most of all in the magnets Fe and FeSn, at 1.7 and 2.6 times the measured."}, "notes": ["BoltzTraP2 interpolated the bands from 1298 irreducible k-points. The sums over the Fermi surface are at 300 K, without spin–orbit coupling. The plasma frequency is Drude's, unscreened. All electrons are taken to have one mean free path λ, which isn't calculated. Correlations that make electrons heavier are left out.", "These figures depend on the U, and this method can leave a real Mott insulator metallic.", "These are the figures of the magnetic order that is given, and can change much with that order.", "The remaining notes are on the crystal's structure and ground state.", "The magnetic orders were compared without spin–orbit coupling, which is strong on Ir, and can change which is lowest.", "r²SCAN+U can choose the wrong magnetic order, or give one to a crystal that really has none."], "caution": "The crystal's structure or ground state is in some doubt; see the notes after the results.", "values": {"plasma_frequency_eV": 1.57, "rms_fermi_velocity_1e5_m_per_s": 2.49, "resistivity_times_mean_free_path_1e-16_ohm_m2": 53.8, "lowest_plasma_frequency_eV": 1.48, "highest_plasma_frequency_eV": 1.69, "resistivity_times_mean_free_path_along_best_axis_1e-16_ohm_m2": 47.1, "resistivity_times_mean_free_path_along_worst_axis_1e-16_ohm_m2": 60.0, "spin_polarisation_of_current_percent": 100}, "structure": {"cell": {"a": 5.271, "b": 5.382, "c": 7.546, "alpha": 90.12, "beta": 90.05, "gamma": 90.73}, "sites": [["Ca", "1a", 0, 0, 0], ["Ca", "1a", 0.0189, 0.9006, 0.4987], ["Ca", "1a", 0.4945, 0.3981, 0.4999], ["Mn", "1a", 0.0066, 0.4502, 0.242], ["Mn", "1a", 0.5118, 0.9423, 0.7553], ["Ir", "1a", 0.0079, 0.4506, 0.7567], ["Ir", "1a", 0.5113, 0.944, 0.2416], ["O", "1a", 0.1011, 0.4373, 0.9993], ["O", "1a", 0.2124, 0.1541, 0.7095], ["O", "1a", 0.2132, 0.1528, 0.288], ["O", "1a", 0.2992, 0.6632, 0.6948], ["O", "1a", 0.2981, 0.6588, 0.3026], ["O", "1a", 0.4249, 0.9114, -0.0017], ["O", "1a", 0.59, 0.9748, 0.4984], ["O", "1a", 0.715, 0.2433, 0.2012], ["O", "1a", 0.7152, 0.2402, 0.7974], ["O", "1a", 0.8191, 0.7544, 0.2169], ["O", "1a", 0.8201, 0.7576, 0.7812], ["O", "1a", 0.923, 0.4606, 0.4996]], "relaxed_in": "r²SCAN+U (U = 1.7 eV on Mn)", "starting_structure": "a calculated one from the Materials Project"}, "ground_state": {"method": "r²SCAN+U", "program": "dft", "energy_above_hull_meV_per_atom": 101, "magnetic_order": "ferrimagnetic"}, "notes_on_the_results": {"notes": ["The plasma frequency is 1.69 eV at 19° from b, 1.53 at 17° from [11−1] and 1.48 at 22° from the normal to the bc plane, with a root mean square of 1.57.", "The resistivity times λ is 47.1 × 10⁻¹⁶ Ω m² at 26° from [1−1−1], 56.0 at 10° from [101] and 60.0 at 20° from [110], with a harmonic mean of 53.8.", "The mean plasma frequency is 1.57 eV for the majority spin and 0.00 eV for the minority spin, which add in squares. In these sums the two spins have 0.17 and 0.00 states per eV and atom. With one relaxation time, the current's spin polarisation is 100%, in favour of the majority spin.", "The remaining notes are on the crystal's structure and ground state.", "The crystal comes out as a metal with its U, which suits insulators: a U favours moments, and an order of charges or orbitals that would open a gap can be missed."]}, "run_times": {"this_property": ["r²SCAN+U single point with band energies, 7 runs (19 atoms, 432 k-points, spin-polarised): from 1.7 min (bands at 320 k-points) to 2.9 min (bands at 433 k-points) on 16 vCPUs (AMD EPYC), summing to 17 min.", "BoltzTraP2, band interpolation and Boltzmann transport, 3 runs (19 atoms): from 4 s (8 bands, 176 irreducible k-points) to 11 s (9 bands, 1,298 irreducible k-points) on 4 vCPUs (AMD EPYC), summing to 20 s.", "Together these used 4.5 vCPU-hours."]}}